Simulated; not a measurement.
{"formula": "Ti4Cr2Si5", "space_group": "Ibam", "property": "relaxed structure and formation energy", "method": {"name": "r²SCAN", "program": "dft", "known_error": "On magnetic metals in our tests, it missed measured formation enthalpies by 0.08 eV per atom and volumes by 2% on average. Its competing phases and elements may have used any of our builds. Put on one zero, their energies agreed within 0.13 meV per atom in nine of ten, but about one magnetic run in fifty ended in another state."}, "notes": ["A learned potential took the relaxation's first steps, and DFT finished it. No distortion of lower symmetry was looked for, except any that an order of spins or orbitals brings, so the crystal may be unstable against one.", "The hull is built from a list of measured and predicted phases of these elements, in the same method. Most of those were relaxed by a learned potential and then loosely by DFT, which in a few left the potential's cell as it was.", "In our tests the cohesive energies of 22 transition metals missed by 0.4 eV per atom on average, and a compound carries its elements' errors in proportion.", "The states at the Fermi level are averaged over about 0.1 eV.", "A label such as Ti1 counts that element's sites, in the structure's order.", "The formation energy is relative to ω-Ti (lower in r²SCAN than its usual form), antiferromagnetic bcc Cr and diamond Si.", "Our list of phases has no other structure of this formula, so none was compared.", "r²SCAN puts the magnetic metals Cr, Fe and Co too low in energy beside many of their compounds, so one that has been made can seem unstable, most of all where that element is among its competing phases. In our tests, the formation energies of CoSb, Co₂P, Zr₂Co, HfCo₂, FeGe, FeSi and Cr₃Si lay about 0.1 to 0.2 eV per atom above measured ones, but those of Pt's alloys with Cr or Fe (CrPt₃, FePt, FePt₃ and Fe₃Pt) lay about as far below.", "r²SCAN can give a metal moments that are too large, or that the real one lacks, and can choose the wrong order."], "values": {"formation_energy_eV_per_atom": -0.631, "energy_above_hull_meV_per_atom": 18, "cohesive_energy_eV_per_atom": 5.09, "band_gap_eV": 0.0, "states_at_fermi_level_per_eV_per_atom": 0.51, "unenhanced_sommerfeld_coefficient_mJ_per_K2_per_mol_of_atoms": 1.21, "density_g_per_cm3": 4.77, "volume_Å3_per_atom": 13.81, "magnetic_order": "antiferromagnetic", "kind_of_order_is_decided_in_this_method": true, "net_moment_μB_per_formula_unit": 0.0, "dimensions_of_bonding": 3, "is_polar": false, "nearest_neighbours_Å": {"Cr–Si": 2.43, "Si–Si": 2.44, "Ti–Si": 2.45}, "neighbours": {"Ti1": "7 Si at 2.64 to 2.82 Å, 5 Ti (2 at 2.96, 2 at 2.98 and 1 at 3.09 Å) and 2 Cr at 3.09 Å", "Ti2": "7 Si at 2.45 to 2.74 Å, 5 Ti (2 at 2.96, 1 at 3.09 and 2 at 3.20 Å) and 2 Cr at 3.04 Å", "Cr": "6 Si (2 at 2.43, 2 at 2.49 and 2 at 2.62 Å), 2 Cr at 2.44 Å and 4 Ti (2 at 3.04 and 2 at 3.09 Å)", "Si1": "2 Si at 2.44 Å and 8 Ti (4 at 2.54 and 4 at 2.73 Å)", "Si2": "2 Cr at 2.43 Å, 5 Ti at 2.45 to 2.74 Å and 3 Si (1 at 2.52 and 2 at 2.77 Å)", "Si3": "5 Ti at 2.49 to 2.82 Å, 4 Cr (2 at 2.49 and 2 at 2.62 Å) and 2 Si at 2.76 Å"}, "lowest_mixture_of_other_formulas": [{"formula": "Ti2Cr4Si5", "space_group": "Ibam", "share_of_atoms": 0.5, "formation_energy_eV_per_atom": -0.484, "structure_is_from": "the Materials Project"}, {"formula": "Ti5Si4", "space_group": "P4_12_12", "share_of_atoms": 0.409, "formation_energy_eV_per_atom": -0.819, "structure_is_from": "the Materials Project"}, {"formula": "TiSi", "space_group": "Pnma", "share_of_atoms": 0.091, "formation_energy_eV_per_atom": -0.796, "structure_is_from": "the Materials Project"}], "energy_above_that_mixture_meV_per_atom": 18}, "structure": {"cell": {"a": 7.718, "b": 16.117, "c": 4.884}, "sites": [["Ti", "8j", 0.1112, 0.1416, 0], ["Ti", "8j", 0.2446, 0.4359, 0], ["Cr", "8g", 0, 0.3093, 0.25], ["Si", "4a", 0, 0, 0.25], ["Si", "8j", 0.0849, 0.5669, 0], ["Si", "8j", 0.2038, 0.7835, 0]], "relaxed_in": "r²SCAN", "before_relaxation": {"source": "a calculated one from the Alexandria database", "space_group": "Ibam", "cell": {"a": 7.696, "b": 16.128, "c": 4.894}, "sites": [["Ti", "8j", 0.1093, 0.1419, 0], ["Ti", "8j", 0.2439, 0.4354, 0], ["Cr", "8g", 0, 0.3095, 0.25], ["Si", "4a", 0, 0, 0.25], ["Si", "8j", 0.0869, 0.568, 0], ["Si", "8j", 0.2039, 0.7833, 0]]}}, "notes_on_the_results": {"notes": ["The relaxed crystal is itself among the listed phases, one built by analogy with a form of Ti₄Cr₂Ge₅."]}, "run_times": {"relaxation_and_ground_state": ["The learned potential PET-OMat, first guess at the structure, which DFT may not use (22 atoms): 11 s on 4 vCPUs (AMD EPYC).", "r²SCAN single point, 2 runs (22 atoms, 45 k-points, spin-polarised): 23 to 27 s each on 4 vCPUs (AMD EPYC).", "r²SCAN single point, 28 runs: from 7 s (22 atoms, 160 k-points, light settings) to 5.0 min (44 atoms, 120 k-points, spin-polarised, light settings) on 16 vCPUs (AMD EPYC), summing to 29 min.", "r²SCAN relaxation, 9 runs (spin-polarised): from 35 s (22 atoms, 135 k-points, 5 steps) to 2.6 min (44 atoms, 60 k-points, 10 steps) on 16 vCPUs (AMD EPYC), summing to 9.2 min.", "r²SCAN single point, 2 runs (22 atoms, spin-polarised, light settings): 2.8 min (135 k-points) and 3.7 min (144 k-points) on 16 vCPUs (AMD EPYC).", "r²SCAN single point with band energies (44 atoms, 160 k-points, bands at 98 k-points, spin-polarised): 2.5 min on 16 vCPUs (AMD EPYC).", "Together these used 13 vCPU-hours."]}}